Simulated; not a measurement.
{"formula": "RbNpS2", "space_group": "P6_3/mmc", "property": "orbital make-up of the electronic states", "method": {"name": "r²SCAN+rVV10, with Löwdin's projections of the states", "program": "our DFT code", "known_error": "In our tests on 61 crystals, our DFT code and VASP agreed within 0.05 eV on a centre and 1 point on a share nine times in ten, but another choice of orbitals often changes a share by 10 to 60% of itself, and typically moves a centre by 0.1 eV, or by 0.3 for an early metal's d and 0.7 for a metal's p."}, "notes": ["Our DFT code projects the states on free atoms' orbitals, made orthogonal by Löwdin's method, and our own script averages over energy, so counts and shares are approximate.", "A shell's centre is the mean energy of the middle 80% of its filled states, over all its element's atoms, and its marks are the means around their 10% and 90% points. Its count includes its share of the bonds, so a formally empty shell has one too.", "Energies are from the valence-band top, and states are counted down to −12 eV, or −17 for Rb 4p, Np 6d and S 3p. A shell may have gaps between its marks, so its centre is a mean and needn't be a level. Weight in a distant band can pull a mark far out, and the centre too.", "In reality the 5f states of Np are much changed by spin–orbit coupling and by correlation, which are left out, so their figures are only a rough guide.", "The shares of the highest filled and the lowest empty state are means over any states that are degenerate with them. Those within 0.3 eV can differ, since a flatter band nearby can outweigh that state.", "The rest of the states lies in shells that aren't named, such as most elements' outer s, or in no orbital, as between the atoms. Most metals' empty p shells aren't projected on, so their neighbours' counts and shares take in part of that weight.", "The d shell of Np is wide enough to take in part of the neighbours' states, so its weight in the filled states can be too high.", "These states are calculated without spin–orbit coupling, which would split Rb 4p.", "The remaining notes are on the crystal's structure and ground state.", "A partly filled 5f shell has several states in r²SCAN, and a calculation can end in one that is up to 0.1 eV per atom above the lowest, with another gap and another ranking of the magnetic orders.", "The ground state's moments on neptunium are the spins alone, without the orbital moments that spin–orbit coupling brings. The real moments on neptunium, and their order, may be quite different, or they may vanish.", "r²SCAN puts the filled 5f levels of neptunium too high and the empty ones too low, so the real gap may be much wider than r²SCAN's.", "The ground state's two gaps alone don't show whether spin–orbit coupling has inverted the bands.", "With spin–orbit coupling a gap in r²SCAN+rVV10 is usually too narrow, unless the bands are inverted, so it needn't be nearer the real one than the gap without.", "r²SCAN+rVV10 can choose the wrong magnetic order, or give one to a crystal that really has none."], "caution": "The crystal's structure or ground state is in some doubt; see the notes after the results.", "structure": {"cell": {"a": 4.159, "c": 15.287}, "sites": [["Rb", "2c", "1/3", "2/3", 0.25], ["Np", "2a", 0, 0, 0], ["S", "4f", "1/3", "2/3", 0.5991]], "relaxed_in": "r²SCAN+rVV10", "starting_structure": "a calculated one from the Alexandria database"}, "values": {"filled_shells": {"Rb 4p": {"electrons_per_atom": 6.0, "centre_eV": -12.02, "lower_mark_eV": -12.6, "upper_mark_eV": -11.8}, "Np 6d": {"electrons_per_atom": 1.9, "centre_eV": null, "lower_mark_eV": null, "upper_mark_eV": -2.6}, "Np 5f": {"electrons_per_atom": 4.2, "centre_eV": -0.69, "lower_mark_eV": -2.1, "upper_mark_eV": -0.3}, "S 3p": {"electrons_per_atom": 4.8, "centre_eV": -3.29, "lower_mark_eV": -4.3, "upper_mark_eV": -2.6}}, "shares_within_0.3_eV_of_the_valence_band_top_percent": {"Np 5f": 82, "S 3p": 13, "Np 6d": 3, "the rest": 2}, "shares_within_0.3_eV_of_the_conduction_band_bottom_percent": {"Np 6d": 62, "Np 5f": 13, "S 3p": 9, "the rest": 17}, "shares_of_the_highest_filled_state_percent": {"Np 5f": 78, "S 3p": 20, "the rest": 1}, "shares_of_the_lowest_empty_state_percent": {"Np 6d": 72, "S 3p": 8, "the rest": 20}, "other_spins_edge_below_the_valence_band_top_eV": 2.36, "other_spins_edge_above_the_conduction_band_bottom_eV": 0.49, "top_and_bottom_have_opposite_spins": false}, "ground_state": {"method": "r²SCAN+rVV10", "program": "our DFT code", "energy_above_hull_meV_per_atom": 0, "magnetic_order": "ferromagnetic", "kind_of_order_is_decided_in_this_method": false}, "notes_on_the_results": {"notes": ["Part of Np 6d lies far down, among the s bands, which pull its lower mark down to −13.1 eV, and can pull its centre too, which comes out at −4.91 eV, so neither is given as a value.", "The highest energy at which Rb 4p holds most of the states is −11.46 eV, and the next band begins 6.45 eV above that.", "The remaining notes are on the crystal's structure and ground state.", "The magnetic order is undecided, since the lowest states are too close to rank with confidence."]}, "run_times": {"this_property": ["Our DFT code, r²SCAN+rVV10 single point with density of states (8 atoms, 192 k-points, 900-point k-mesh for the density of states, spin-polarised): 36 s on 16 vCPUs (AMD EPYC)."]}}